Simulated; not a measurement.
{"formula": "CoPt5As", "space_group": "P4/mmm", "property": "orbital make-up of the electronic states", "method": {"name": "r²SCAN, with Löwdin's projections of the states", "program": "our DFT code", "known_error": "In our tests on 61 crystals, our DFT code and VASP agreed within 0.05 eV on a centre and 1 point on a share nine times in ten, but another choice of orbitals often changes a share by 10 to 60% of itself, and typically moves a centre by 0.1 eV, or by 0.3 for an early metal's d and 0.7 for a metal's p."}, "notes": ["Our DFT code projects the states on free atoms' orbitals, made orthogonal by Löwdin's method, and our own script averages over energy, so counts and shares are approximate.", "A shell's centre is the mean energy of the middle 80% of its filled states, over all its element's atoms, and its marks are the means around their 10% and 90% points. Its count includes its share of the bonds, so a formally empty shell has one too.", "Energies are from the Fermi level, and states are counted down to −12 eV, or −17 for As 4s and As 4p. A shell may have gaps between its marks, so its centre is a mean and needn't be a level. Weight in a distant band can pull a mark far out, and the centre too.", "Densities of states are of both spins, and are converged to about 5%, except beside narrow peaks and in dips. Those at the Fermi level are averaged over about 0.1 eV, so beside a steep edge they take in its tail.", "The rest of the states lies in shells that aren't named, such as most elements' outer s, or in no orbital, as between the atoms. Most metals' empty p shells aren't projected on, so their neighbours' counts and shares take in part of that weight.", "These states are calculated without spin–orbit coupling, which would split Pt 5d.", "The remaining notes are on the crystal's structure and ground state.", "r²SCAN puts the magnetic metals Cr, Fe and Co too low in energy beside many of their compounds, so one that has been made can seem unstable, most of all where that element is among its competing phases.", "r²SCAN can give a metal moments that are too large, or that the real one lacks, and can choose the wrong order."], "structure": {"cell": {"a": 3.91, "c": 7.125}, "sites": [["Co", "1a", 0, 0, 0], ["Pt", "1c", 0.5, 0.5, 0], ["Pt", "4i", 0, 0.5, 0.2743], ["As", "1d", 0.5, 0.5, 0.5]], "relaxed_in": "r²SCAN", "starting_structure": "a calculated one from the Alexandria database"}, "values": {"filled_shells": {"Co 3d": {"electrons_per_atom": 7.5, "centre_eV": -2.91, "lower_mark_eV": -5.1, "upper_mark_eV": -0.7}, "Pt 5d": {"electrons_per_atom": 9.0, "centre_eV": -3.39, "lower_mark_eV": -5.9, "upper_mark_eV": -1.0}, "As 4s": {"electrons_per_atom": 1.6, "centre_eV": -12.67, "lower_mark_eV": -13.7, "upper_mark_eV": -4.5}, "As 4p": {"electrons_per_atom": 3.5, "centre_eV": -5.59, "lower_mark_eV": -7.9, "upper_mark_eV": -1.4}}, "states_at_the_fermi_level_per_eV_per_atom": 0.42, "mean_states_per_eV_per_atom_in_ranges_from_the_fermi_level": {"−1.5 to 0 eV": 0.98, "−0.3 to 0 eV": 0.64, "0 to 0.3 eV": 0.29, "0 to 1.5 eV": 0.53}, "shares_at_the_fermi_level_percent": {"Pt 5d": 68, "Co 3d": 13, "As 4p": 6, "As 4s": 1, "the rest": 12}, "states_at_the_fermi_level_per_eV_per_atom_of_its_element": {"Co 3d": 0.4, "Pt 5d": 0.4, "As 4s": 0.03, "As 4p": 0.17}}, "ground_state": {"method": "r²SCAN", "program": "our DFT code", "energy_above_hull_meV_per_atom": 15, "magnetic_order": "antiferromagnetic"}, "notes_on_the_results": {"notes": ["Within 1.5 eV of the Fermi level the density of states, per eV and atom and averaged over about 0.1 eV, is highest (1.60) at the lower end of that range. Within 1.5 eV of the Fermi level it is lowest (0.24) at +0.30 eV."]}, "run_times": {"this_property": ["Our DFT code, r²SCAN single point with density of states (28 atoms, 225 k-points, 1,377-point k-mesh for the density of states, spin-polarised): 5.6 min on 16 vCPUs (AMD EPYC)."]}}